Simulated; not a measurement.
{"property": "adsorption energy", "adsorbate": "pyridine", "adsorbate_name": "pyridine", "adsorbate_formula": "C5H5N", "surface": "bare Ag(111)", "series": ["Adsorption of pyridine on the close-packed faces of bare metals, changing the metal"], "definition": "The energy of the slab with one adsorbate, less those of the relaxed clean slab and the free adsorbate, so that a negative one means binding. It has no zero-point, thermal or spin–orbit term.", "method": "Plane-wave PAW DFT, with a dipole correction and Gaussian smearing of 0.2 eV, extrapolated to none. r²SCAN+rVV10 relaxed the slabs at a cutoff of 570 eV with a shifted 2×2 mesh, and their energies are single points with a shifted 4×4 mesh. rev-vdW-DF2 and vdW-DF2 each relaxed the lowest structure and its references again, with no search of its own (so a looser form may be lower in it) and with the slab scaled to its own lattice, at 510 eV (570 for vdW-DF2). The free adsorbate is in a box, at Γ with 0.01 eV of smearing, relaxed from a conformer that the learned potential OrbMol chose. The DFT code's cutoffs are the middle of a smooth edge, and its single points have its search for lower electronic states. The slab's runs have no spin.", "slab": "The slab was cut from the bulk crystal, with 4 atomic layers. The lowest 2 are held at the bulk's places. Its cell has 64 Ag, and one adsorbate on one side, which is 0.87 per nm².", "search": "The learned potential PET-MAD with D3 and another learned potential proposed poses from 240 starts and 58 further moves. DFT took a few steps in 10 trials, and went on to relax 4. The search was for the whole molecule, and didn't look for its reactions, whose products may lie much lower. Starts were put in contact, so a barrier may lie between the gas and a structure here.", "known_errors": "Against 16 measured energies of NH₃ and small organic molecules on Cu, Ag, Au and Pt, r²SCAN+rVV10 failed our check. It missed them by 0.22 eV on average (31% of their mean), always binding too strongly, and changes between like cases by 0.22 eV (42%). The other methods' errors in the energies were 11% in rev-vdW-DF2, 34% in vdW-DF2 and 55% in RPBE (4 cases). Against the RPA on its own structures, on Cu, Ru, Mo and TiN, r²SCAN+rVV10 bound molecules more strongly by 0.42 eV on average (44%, in 38 cases), and atoms and radicals by 0.45 eV (12%, in 17). rev-vdW-DF2 did so by 21% and 13%. In 70 random cases, two searches that were at least as thorough as this one differed by over 0.05 eV in five (by up to 1.2 eV, or about 50%), and in a sixth only one of them found a minimum with the molecule whole. So a lower structure is missed in a few per cent or more. In 25 cases, 1.3 to 2 times the area moved the energy by 0.02 eV on average (1%), and 0.19 at most. On ten metallic faces two more held layers moved CO's and O's energies by 0.06 eV on average (2%), and by 0.13 at most.", "adsorption_energy_eV": {"r²SCAN+rVV10": -0.75, "rev-vdW-DF2": -0.61, "vdW-DF2": -0.51}, "agreement": "The 3 functionals agree on the sign. They span 0.24 eV, or 32% of r²SCAN+rVV10's value.", "log10_of_the_desorption_rate_per_s": {"about": "Only an estimate, which takes the binding energy for the barrier. Its prefactor of 1e16 per second is assumed, and could be off by two or three powers of ten. Each 0.1 eV of error in the energy is about another, and r²SCAN+rVV10 mostly binds too strongly, so the true rate is probably higher, and may lie outside the range. A reaction may come first.", "150 °C": {"r²SCAN+rVV10": 7, "range_over_the_functionals": [7, 10]}, "300 °C": {"r²SCAN+rVV10": 9, "range_over_the_functionals": [9, 12]}}, "in_r²SCAN+rVV10": {"geometry": {"about": "A bond here is a distance within 0.4 Å of the sum of two covalent radii, or 0.3 Å with H.", "binding": "Its N is bonded to 1 Ag of the surface.", "bonds_to_the_surface": {"adsorbate N (which had bonds to 2 C) to surface Ag": {"ang": [2.37], "bond_index_ICOBI": [0.14]}}, "height_of_its_lowest_N_over_the_outermost_Ag_ang": 2.44, "angles_free_and_adsorbed_deg": {"at its bonded N": [[117.1], [118.3]]}, "largest_move_in_the_slab_but_for_H_ang": {"Ag": 0.06}, "shortest_distance_to_its_periodic_images_ang": 8.1}, "parts_of_the_energy_eV": {"straining_the_slab": 0.02, "straining_the_adsorbate": 0.01, "joining_the_two_in_those_shapes": -0.78}, "rVV10's_term_within_the_whole_eV": -0.32, "bader_charges_e": {"net_on_the_adsorbate's_atoms": 0.05, "at_its_closest_bonds_before_and_after": {"adsorbate N (which had bonds to 2 C)": [-1.24, -1.28], "surface Ag": [-0.02, 0.12]}}, "dipole_of_the_free_adsorbate_debye": 2.27, "work_function_clean_and_covered_eV": [4.51, 3.31], "d_band_centre_of_the_clean_site_from_the_fermi_level_eV": {"Ag": -4.39}, "structure": {"about": "In Å, from the slab's nearest atom, with z along the outward normal.", "cell_ang": [[11.53, 0.0, 0.0], [-5.765, 9.985, 0.0], [0.0, 0.0, 28.0]], "adsorbate": ["C -0.01 0.06 5.15", "C -0.01 1.25 4.43", "C -0.01 1.18 3.04", "N 0.00 0.03 2.37", "C -0.01 -1.11 3.07", "C -0.01 -1.14 4.46", "H -0.02 0.08 6.23", "H -0.01 2.21 4.92", "H 0.00 2.09 2.44", "H -0.01 -2.03 2.49", "H -0.01 -2.09 4.98"], "nearest_atoms_of_the_slab": ["Ag 0.00 0.00 0.00", "Ag -1.45 2.52 -0.10", "Ag 1.45 2.52 -0.10", "Ag -1.46 -2.51 -0.09", "Ag 1.45 -2.52 -0.09", "Ag -2.90 0.00 -0.08", "Ag 2.90 0.00 -0.08", "Ag 0.00 5.00 -0.06", "Ag 0.00 -4.99 -0.06", "Ag -2.89 4.99 -0.06"]}}, "as_the_other_functionals_relaxed_it": {"rev-vdW-DF2": {"lattice_longer_by_percent": 0.8, "bond_from_its_N_to_Ag_ang": 2.4}, "vdW-DF2": {"lattice_longer_by_percent": 6.2, "bond_from_its_N_to_Ag_ang": 2.55}}, "orbital_levels_from_the_vacuum_eV": {"about": "An empty level within 1.2 eV of the vacuum is left out.", "r²SCAN+rVV10": {"free_adsorbate": {"highest_filled": -6.22, "lowest_empty": -1.66}}}, "runs_below": "They are those on the slab with its adsorbate, and any that ran out of memory. The references' had like inputs, and are left out with their warnings. The first steps were stopped after six on purpose, which the DFT code can call a failure.", "run_times": ["relaxations with a learned potential, and not DFT (75 atoms): 23 s on one shared H100.", "search for poses with the learned potential PET-MAD-S 1.6.0 and D3 (75 atoms): 860 s on 16 vCPUs (Intel Xeon).", "r²SCAN+rVV10 first steps from several poses in the DFT code, 3 runs (75 atoms): 529 to 1,284 s each on 8 vCPUs (AMD EPYC).", "r²SCAN+rVV10 relaxation, 4 runs (75 atoms): 93 to 1,122 s each on 8 vCPUs (AMD EPYC, Intel Xeon).", "r²SCAN+rVV10 single point, 3 runs (75 atoms): 333 to 563 s each on 16 vCPUs (AMD EPYC).", "rev-vdW-DF2 relaxation (75 atoms): 708 s on 8 vCPUs (Intel Xeon).", "rev-vdW-DF2 single point (75 atoms): 83 s on 16 vCPUs (AMD EPYC).", "vdW-DF2 relaxation (75 atoms): 867 s on 8 vCPUs (AMD EPYC).", "vdW-DF2 single point (75 atoms): 330 s on 16 vCPUs (Intel Xeon)."]}